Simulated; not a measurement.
{"formula": "AcCl3", "space_group": "P6_3/m", "property": "lattice thermal conductivity", "of": {"temperature_K": 600}, "method": {"name": "the phonons' Boltzmann equation with three-phonon, four-phonon and isotope scattering, and wave-like tunnelling between branches, on forces from r²SCAN+rVV10", "program": "The DFT code, phono3py 4.13 and FourPhonon 1.3, with our own scripts for the force constants", "known_error": "In our test of r²SCAN near 300 K on 7 crystals with such strongly damped phonons, it was typically a factor of 1.4 from the measured value, and mostly too low."}, "notes": ["The conductivity is a mean over directions, for the perfect lattice as it is at 0 K, whether or not that survives to this temperature.", "The force constants were fitted to the forces in 108 randomly displaced supercells, with Born charges found by perturbation theory with r²SCAN.", "The strongest bonds set the cubic forces' share, which says little of a loosely held atom.", "The carriers' medians are weighted by the heat that each mode carries, and that of the free path needn't be the product of the other two. These medians follow whichever modes still carry the heat, so more scattering can raise them.", "Branches are counted from the lowest at each wavevector.", "The phonons' mesh has 1,377 wavevectors, and a listed mode's share of the heat is that of all its equivalent wavevectors together. The modes nearest Γ also stand for the longer waves that the mesh misses, so their shares, and those of the lowest frequencies, depend on the mesh.", "Tunnelling between branches is in the conductivity, and is left out of the shares of the heat and of the medians.", "Ac is taken as one isotope, and the defects that radioactive decay leaves in a real crystal, which lower its conductivity, are left out.", "Wavevectors q are in the reciprocal axes of the conventional cell.", "The vibrations are calculated without spin–orbit coupling, which can shift them with such heavy atoms.", "The remaining notes are on the crystal's structure and ground state.", "The gap of a halide in r²SCAN+rVV10 is typically 25 to 35% too narrow, by our tests."], "caution": "Some of these results are doubtful; see the notes after them.", "values": {"conductivity_W_per_m_K": 1.4, "conductivity_by_axis_W_per_m_K": {"a": 1.1, "b": 1.1, "c": 1.9}, "isotopically_pure_conductivity_W_per_m_K": 1.4, "conductivity_in_100_nm_grains_W_per_m_K": 1.1, "conductivity_by_axis_within_one_100_nm_grain_W_per_m_K": {"a": 0.84, "b": 0.84, "c": 1.6}, "frequency_below_which_heat_is_carried_in_100_nm_grains_cm-1": {"50%": 44, "90%": 127}, "percent_of_heat_by_the_lowest_three_branches_in_100_nm_grains": 78, "lattice_thermal_diffusivity_mm2_per_s": 0.95, "isochoric_heat_capacity_MJ_per_m3_K": 1.43, "heat_carriers": {"median_free_path_nm": 14, "median_speed_km_per_s": 1.8, "median_lifetime_ps": 5.8, "percent_of_heat_capacity_that_carries_half_the_heat": 1.3}, "frequency_below_which_heat_is_carried_cm-1": {"50%": 38, "90%": 86}, "percent_of_heat_by_frequency_cm-1": {"0 to 20": 27, "20 to 40": 28, "40 to 60": 22, "60 to 80": 11, "80 to 100": 3, "100 to 120": 0, "120 to 140": 2, "140 to 160": 2, "over 160": 4}, "percent_of_heat_by_branch": {"1": 25, "2": 22, "3": 35, "4": 5, "5": 3, "6": 1, "7 to 24": 8}, "modes_that_carry_the_most_heat": [{"branch": 3, "at": "q = (1/9, 0, 0)", "equivalent_wavevectors": 6, "frequency_cm-1": 17, "speed_km_per_s": 2.9, "lifetime_ps": 51, "percent_of_heat": 5.8}, {"branch": 1, "at": "q = (1/9, 0, 1/17)", "equivalent_wavevectors": 12, "frequency_cm-1": 12, "speed_km_per_s": 1.7, "lifetime_ps": 54, "percent_of_heat": 3.4}, {"branch": 3, "at": "q = (1/9, 0, 1/17)", "equivalent_wavevectors": 12, "frequency_cm-1": 26, "speed_km_per_s": 3.6, "lifetime_ps": 12, "percent_of_heat": 3.3}, {"branch": 3, "at": "q = (0, 0, 1/17)", "equivalent_wavevectors": 2, "frequency_cm-1": 17, "speed_km_per_s": 3.8, "lifetime_ps": 62, "percent_of_heat": 3.0}, {"branch": 2, "at": "q = (1/9, 0, 1/17)", "equivalent_wavevectors": 12, "frequency_cm-1": 13, "speed_km_per_s": 1.9, "lifetime_ps": 35, "percent_of_heat": 2.7}, {"branch": 2, "at": "q = (1/9, 0, 0)", "equivalent_wavevectors": 6, "frequency_cm-1": 13, "speed_km_per_s": 2.2, "lifetime_ps": 35, "percent_of_heat": 2.3}, {"branch": 1, "at": "q = (1/9, 0, 0)", "equivalent_wavevectors": 6, "frequency_cm-1": 8, "speed_km_per_s": 1.4, "lifetime_ps": 83, "percent_of_heat": 2.3}, {"branch": 3, "at": "q = (1/9, 0, 2/17)", "equivalent_wavevectors": 12, "frequency_cm-1": 39, "speed_km_per_s": 3.5, "lifetime_ps": 8.8, "percent_of_heat": 1.8}], "heat_capacity_weighted_anharmonic_linewidth_percent_of_frequency": 4.4, "cubic_forces_at_classical_thermal_displacements_percent_of_harmonic": 26, "four_phonon_percent_of_heat_carrying_phonons_scattering": 9, "tunnelling_percent_of_conductivity": 13}, "structure": {"cell": {"a": 7.615, "c": 4.553}, "sites": [["Ac", "2c", "1/3", "2/3", 0.25], ["Cl", "6h", 0.3861, 0.0867, 0.25]], "relaxed_in": "r²SCAN+rVV10", "starting_structure": "a measured one from the Crystallography Open Database"}, "ground_state": {"method": "r²SCAN+rVV10", "program": "dft", "energy_above_hull_meV_per_atom": 0, "magnetic_order": "none"}, "notes_on_the_results": {"notes": ["The conductivity would be 9% higher without four-phonon scattering, and unchanged in the relaxation-time approximation.", "Our own correction for the longest sound waves, which phono3py's mesh samples poorly, gives 9% of the conductivity.", "The grains' walls are taken to scatter every phonon. The conductivity in grains includes 0.17 W/(m K) of tunnelling, which was calculated again with the walls' scattering added to the modes' widths. The values by axis within one grain include tunnelling.", "Tunnelling isn't calculated again for the mean values without four-phonon scattering and with one isotope of each element, but is held at 0.17 W/(m K).", "By the fitted force constants, the lowest optical mode at Γ is 66 cm⁻¹, moving the atoms mostly along c, with 95% of its kinetic energy on Ac; and the lowest mode of the waves that double the cell, at M, is 25 cm⁻¹, moving the atoms mostly perpendicular to c, with 72% of its kinetic energy on Ac and 28% on Cl. Under 40 cm⁻¹ the fit can be off by tens of cm⁻¹, and can hide a weak instability. A mode can be low because its atoms are heavy, so these shares needn't show which atom is held most loosely.", "At 600 K its phonons are strongly damped. Heat then also shifts their frequencies, which is left out, and can change the value by a third or more.", "A separate calculation of its harmonic spectrum, by frozen waves, found no imaginary mode at its own wavevectors.", "The remaining notes are on the crystal's structure and ground state.", "Learned potentials relaxed some other structures of this formula and put them higher, and DFT didn't calculate them, so one may still be lower."]}, "run_times": {"this_property": ["Drawing of randomly displaced supercells: 1 s on 4 vCPUs (Intel Xeon).", "r²SCAN+rVV10 single point, 82 runs: from 60 s (24 atoms, 2×2×2 k-mesh) to 3.4 min (40 atoms, 3 k-points) on 4 vCPUs, summing to 2.5 h.", "r²SCAN+rVV10 single point, 30 runs: from 27 s (24 atoms, 12 k-points) to 54 s (40 atoms, 2×2×2 k-mesh) on 16 vCPUs (AMD EPYC), summing to 21 min.", "r²SCAN DFPT permittivity and Born charges with their ground state (8 atoms, 45 k-points, 96-point k-mesh for the field's response in a reduced basis, 640-point k-mesh for the sum of the electric susceptibility): 3.4 min on 4 vCPUs (AMD EPYC).", "phono3py and FourPhonon, phonon Boltzmann transport with three-phonon scattering and randomly sampled four-phonon processes, after a fit of force constants to given forces (8 atoms, 1,377 three-phonon q-points): 4.8 min on 16 vCPUs (Intel Xeon).", "Together these used 17 vCPU-hours."]}}